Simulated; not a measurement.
{"material": "amorphous Ta₈₄Ge₁₆ oxide", "family": "optical oxide films and glasses", "design": {"base": "Ta", "second": "Ge", "second_percent": 16, "third": null, "third_percent": 0, "fourth": null, "fourth_percent": 0}, "nominal_atomic_percent": {"Ge": 4.68, "O": 70.76, "Ta": 24.56}, "method": "One cell of this glass, which learned potentials quenched from the melt and DFT then relaxed. One cell's values scatter about the glass's. Springs kept the hot anions from pairing. So fast a quench leaves more disorder than a real glass has, and the composition may really crystallise or unmix. VASP then calculated the cells in r²SCAN+rVV10 at one k-point, without spin. A cell counts as relaxed if no force is over 0.15 eV/Å. A learned potential proposes how the ions follow a strain or a field, and directions in which it slides are pinned. That can leave one cell's modulus a fifth too high. The moduli are Voigt's averages, an upper bound. Neighbours are counted within 1.32 times the cation's usual distance to its three nearest anions, and their means are over the cations. The mean bond length averages each kind of bond's median. The formation energy is from the elements' crystals and molecules, whose runs had their own cutoff and k-meshes, with no correction. The electrons' responses are plain r²SCAN's. The spectrum is of independent electrons on a finer mesh, with the empty bands raised by HSE06's shift. Tauc's line is fitted where α is 30,000 to 200,000 per cm, and no gap is given where it ends well below the cells' lowest transitions. The index is at 633 nm, from ε∞ in a finite field, with that spectrum's dispersion.", "check_against_measurements": {"summary": "Against measurements on dense films and bulk glasses of oxides and oxynitrides, this method's mean error, and its root-mean-square error in a change, were: density 1% low and 5% (45 cases); Young's modulus 18% low and 21% (29 cases); index 1% high and 3% (34 cases); dielectric constant κ 3% low and 37% (76 cases); Tauc gap 13% low and 23% (31 cases, and 1 with no value). Over amorphous materials of all sorts, they were 1% high and 2% for 50 bond lengths, and 1% high and 13% for 53 coordination numbers. No formation energy or thermal conductivity was compared.", "properties": {"density": {"bar": "met", "least_change_taken_as_resolved": "12%"}, "Young's modulus": {"bar": "missed, with an error in a change of 21% (23% among films), against a bar of 11% and 64% for predicting no change", "least_change_taken_as_resolved": "26%"}, "refractive index": {"bar": "missed, with an error in a change of 4.1% among films, against a bar of 3.5% and 19% for predicting no change", "least_change_taken_as_resolved": "7%"}, "dielectric constant κ": {"bar": "missed, with an error in a change of 37% (45% among films), against a bar of 15% and 90% for predicting no change", "least_change_taken_as_resolved": "57%"}, "Tauc gap": {"bar": "missed, with an error in a change of 23%, against a bar of 9% and 39% for predicting no change", "least_change_taken_as_resolved": "26%"}, "mean bond length": {"bar": "missed, with an error in a change of 2.7% among films, against a bar of 2% and 22% for predicting no change", "least_change_taken_as_resolved": "4%"}, "mean coordination number": {"bar": "missed, with an error in a change of 13% (15% among films), against a bar of 10% and 69% for predicting no change", "least_change_taken_as_resolved": "17%"}}}, "atoms_in_the_cell": {"Ge": 5, "O": 70, "Ta": 24}, "density_g_per_cm3": 7.438, "youngs_modulus_gpa": 92.521, "mean_coordination": 5.655, "mean_bond_length_angstrom": 1.955, "formation_energy_ev_per_atom": -2.843, "static_dielectric_constant": 18.004, "refractive_index": 2.102, "tauc_gap_ev": 4.71, "bulk_modulus_gpa": 70.699, "shear_modulus_gpa": 36.088, "electronic_dielectric_constant": 4.245, "hse06_gap_between_levels_at_gamma_ev": 4.675, "failures": [], "structure_from_the_learned_potential": {"cubic_cell_side_angstrom": 11.258, "positions_angstrom": {"Ge": [[10.293, 3.157, 3.194], [5.3, 1.873, 7.889], [0.928, 8.012, 6.365], [4.254, 1.173, 1.468], [11.119, 3.108, 8.718]], "O": [[0.225, 6.821, 5.294], [8.897, 6.555, 6.031], [1.131, 0.968, 10.554], [7.744, 7.337, 1.676], [7.916, 8.366, 4.401], [8.716, 5.545, 10.988], [4.745, 0.044, 0.267], [6.798, 7.989, 7.335], [8.31, 9.983, 6.57], [2.835, 10.343, 9.679], [1.215, 3.064, 1.043], [5.033, 9.595, 8.253], [4.278, 2.809, 0.914], [9.631, 8.543, 8.797], [6.72, 6.765, 9.927], [10.714, 6.335, 0.703], [1.281, 2.253, 8.281], [6.24, 9.354, 10.485], [5.387, 0.947, 2.744], [7.514, 4.844, 8.378], [5.149, 4.849, 10.823], [3.148, 4.736, 2.494], [5.601, 3.764, 3.073], [0.463, 11.223, 4.081], [4.809, 6.515, 7.663], [10.099, 2.495, 4.857], [4.953, 3.569, 8.229], [9.373, 1.035, 7.214], [2.17, 5.733, 11.18], [3.873, 7.613, 9.802], [10.425, 3.903, 7.338], [6.989, 4.67, 1.135], [10.305, 4.209, 1.643], [3.371, 2.305, 4.103], [8.482, 10.421, 1.673], [1.845, 7.588, 7.734], [5.018, 6.433, 2.135], [2.028, 8.85, 5.267], [10.273, 9.089, 3.552], [2.904, 4.735, 5.67], [10.522, 1.611, 2.306], [10.767, 9.081, 6.379], [7.39, 2.911, 10.105], [6.009, 10.747, 5.345], [11.241, 10.738, 1.413], [2.578, 0.716, 1.827], [6.13, 0.83, 9.161], [2.687, 5.168, 8.438], [0.181, 4.339, 9.964], [0.597, 7.49, 9.986], [4.597, 1.728, 6.293], [0.159, 10.757, 8.497], [9.834, 6.08, 8.643], [7.14, 1.97, 7.324], [3.577, 10.977, 4.324], [9.744, 6.359, 3.229], [7.231, 5.842, 3.603], [0.68, 3.784, 3.696], [8.86, 0.331, 4.303], [8.228, 3.844, 5.854], [5.45, 8.034, 4.756], [8.59, 10.989, 9.306], [9.024, 8.446, 11.134], [3.819, 1.059, 8.721], [2.023, 0.079, 6.794], [6.818, 2.09, 4.696], [6.085, 9.085, 2.106], [9.844, 2.23, 9.515], [8.587, 3.868, 3.157], [5.576, 4.699, 5.721]], "Ta": [[0.637, 4.759, 0.429], [6.99, 4.788, 10.31], [4.705, 10.78, 9.712], [9.715, 10.082, 7.889], [8.711, 5.462, 1.787], [2.295, 6.722, 9.441], [0.918, 1.117, 1.099], [8.96, 5.133, 7.254], [6.828, 9.066, 5.798], [2.508, 3.894, 4.012], [5.635, 7.835, 8.868], [10.0, 10.827, 2.905], [6.196, 7.488, 3.109], [8.167, 1.507, 8.932], [1.923, 10.689, 5.071], [7.485, 9.104, 0.742], [9.821, 7.529, 4.604], [1.785, 0.419, 8.739], [10.025, 7.122, 10.214], [5.059, 0.949, 4.615], [4.16, 4.884, 7.154], [6.84, 4.154, 4.462], [4.893, 4.551, 1.479], [8.594, 1.719, 5.601]]}}, "structure_relaxed_by_dft": {"cubic_cell_side_angstrom": 10.916, "positions_angstrom": {"Ge": [[10.682, 2.857, 3.362], [5.286, 1.553, 7.447], [1.166, 8.333, 5.987], [4.095, 1.155, 1.123], [10.649, 3.287, 8.896]], "O": [[0.792, 7.223, 4.67], [9.496, 6.183, 6.175], [1.497, 0.562, 10.084], [7.244, 7.173, 1.91], [7.889, 7.836, 4.828], [8.629, 5.276, 0.369], [4.142, 10.802, 10.862], [7.016, 6.97, 6.996], [7.861, 9.709, 6.77], [2.832, 9.766, 8.597], [0.89, 2.881, 0.396], [5.461, 8.76, 7.687], [4.07, 2.777, 0.438], [9.621, 8.046, 8.632], [6.679, 6.89, 10.017], [10.912, 6.362, 0.905], [1.117, 2.426, 8.299], [6.202, 9.403, 10.227], [5.379, 0.982, 2.275], [6.483, 5.006, 8.16], [4.945, 5.038, 10.007], [2.473, 4.38, 2.193], [4.787, 3.724, 2.793], [0.492, 10.83, 3.814], [4.227, 6.14, 7.28], [9.812, 2.995, 4.864], [4.484, 3.135, 7.459], [9.186, 1.021, 7.09], [2.596, 5.469, 10.89], [4.009, 7.637, 9.47], [9.401, 3.663, 7.608], [6.299, 4.753, 1.03], [10.719, 4.281, 2.391], [3.681, 1.869, 4.311], [8.042, 10.266, 1.661], [1.842, 7.433, 7.302], [4.32, 6.297, 2.057], [2.154, 9.68, 5.67], [9.763, 8.804, 3.301], [2.188, 4.408, 5.421], [10.2, 1.617, 2.208], [10.327, 8.805, 6.095], [7.279, 2.959, 9.789], [6.47, 9.949, 4.405], [10.725, 10.38, 1.163], [2.45, 0.907, 1.823], [6.133, 0.578, 8.766], [2.19, 4.945, 8.299], [10.909, 4.757, 9.894], [0.843, 7.362, 9.767], [5.034, 0.463, 6.098], [0.321, 10.42, 7.91], [8.673, 5.679, 8.981], [7.035, 2.11, 7.151], [3.661, 10.356, 3.814], [9.321, 6.04, 3.348], [6.561, 5.702, 3.61], [1.42, 2.43, 3.827], [8.78, 0.593, 4.333], [7.523, 4.091, 5.656], [5.117, 7.765, 4.772], [8.605, 10.604, 9.266], [8.891, 8.042, 0.16], [3.835, 0.939, 8.408], [1.987, 1.18, 6.275], [6.564, 1.979, 4.582], [5.591, 8.894, 1.916], [9.702, 2.025, 9.707], [7.769, 3.617, 2.901], [4.595, 4.339, 5.137]], "Ta": [[0.948, 4.748, 0.855], [6.998, 4.804, 10.091], [4.623, 10.11, 9.179], [9.495, 9.664, 7.784], [8.049, 5.336, 2.179], [2.37, 6.746, 8.981], [0.856, 1.019, 0.79], [8.244, 5.219, 7.117], [6.57, 8.63, 5.897], [3.061, 3.611, 3.893], [5.615, 6.905, 8.472], [9.651, 10.568, 2.754], [5.53, 7.345, 2.982], [8.099, 1.442, 8.767], [2.116, 0.384, 4.562], [7.206, 8.843, 0.743], [9.765, 7.369, 4.59], [1.864, 0.58, 8.124], [9.894, 6.756, 10.166], [5.255, 0.392, 4.132], [3.402, 4.514, 6.901], [6.232, 3.863, 4.141], [4.258, 4.652, 0.874], [8.406, 1.932, 5.571]]}}, "run_times": ["melt and quench on the learned potential PET-MAD-S 1.6 (with VASP's single points, to correct its pressure), 6 runs (96 to 99 atoms): 6,689 to 11,452 s each on 4 vCPUs (AMD EPYC).", "r²SCAN+rVV10 relaxation in VASP, 6 runs (96 to 99 atoms): 842 to 6,859 s each on 16 vCPUs (AMD EPYC, Intel Xeon).", "r²SCAN response to a field in VASP, 4 runs (96 to 99 atoms): 2,569 to 4,632 s each on 16 vCPUs (AMD EPYC).", "r²SCAN+rVV10 force constants in VASP, 4 runs (96 to 99 atoms): 1,032 to 2,381 s each on 16 vCPUs (AMD EPYC, Intel Xeon).", "r²SCAN+rVV10 elastic constants in VASP, 6 runs (96 to 99 atoms): 1,459 to 3,441 s each on 16 vCPUs (AMD EPYC).", "HSE06 levels in VASP, 4 runs (96 to 99 atoms): 223 to 355 s each on 16 vCPUs (AMD EPYC, Intel Xeon).", "r²SCAN optical spectrum in VASP, 4 runs (96 to 99 atoms): 600 to 1,031 s each on 16 vCPUs (Intel Xeon).", "r²SCAN response to a field in VASP (again, by damped steps, as the Born charges had missed their sum rule), 2 runs (96 to 99 atoms): 2,275 to 2,543 s each on 16 vCPUs (Intel Xeon)."]}